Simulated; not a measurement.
{"formula": "Bi7Ta3O18", "space_group": "P1", "property": "second-order optical susceptibility", "method": {"name": "r²SCAN perturbation theory to third order, for the electrons at low frequency with the ions held", "program": "The DFT code, with our own scripts for the figures over directions", "known_error": "In our tests on 17 crystals with gaps over 1.5 eV in r²SCAN, a main entry was typically 15% from the one measured with infrared light and at worst 3 times it, in NaNO₂, and small entries were far rougher."}, "notes": ["The response has local fields but no excitons, and keeps r²SCAN's own gap, which is about 3.1 eV on its k-mesh, though a mesh can miss the band edges.", "d is half of χ⁽²⁾, in Voigt's notation with x along a, y along b and z normal to both. Symmetry, and Kleinman's at low frequency, gives the entries that aren't listed, and all change sign in the inverted crystal.", "A powder's d is Kurtz and Perry's root mean square over orientations, which ignores phase matching. The largest d is a size, without its sign.", "Miller's ratio is the powder's d over the cube of the mean linear susceptibility.", "Where a cation has a lone pair, as Pb, Bi and Sn can, r²SCAN can greatly overstate the polar distortion, as it did in PbTiO₃ and Sn₂P₂S₆.", "The tests that give the known error had no compound of Bi.", "The values leave out spin–orbit coupling.", "The remaining notes are on the crystal's structure and ground state.", "With spin–orbit coupling a gap in r²SCAN is usually too narrow, so it needn't be nearer the real one than the gap without."], "caution": "The crystal's structure or ground state is in some doubt; see the notes after the results.", "structure": {"cell": {"a": 6.655, "b": 7.613, "c": 16.687, "alpha": 103.15, "beta": 94.23, "gamma": 90.06}, "sites": [["Bi", "1a", 0, 0, 0], ["Bi", "1a", 0.0025, 0.4811, 0.9764], ["Bi", "1a", 0.132, 0.0336, 0.5845], ["Bi", "1a", 0.1297, 0.5413, 0.6197], ["Bi", "1a", 0.2998, 0.9045, 0.7992], ["Bi", "1a", 0.3573, 0.3889, 0.7959], ["Bi", "1a", 0.4681, 0.7556, 0.016], ["Bi", "1a", 0.4751, 0.2534, 0.0173], ["Bi", "1a", 0.6162, 0.8046, 0.616], ["Bi", "1a", 0.6292, 0.2927, 0.5884], ["Bi", "1a", 0.669, 0.0984, 0.2009], ["Bi", "1a", 0.7206, 0.5939, 0.1897], ["Bi", "1a", 0.9013, 0.7033, 0.4116], ["Bi", "1a", 0.9587, 0.2159, 0.4048], ["Ta", "1a", 0.1915, 0.8427, 0.188], ["Ta", "1a", 0.1952, 0.341, 0.1902], ["Ta", "1a", 0.418, 0.4611, 0.4167], ["Ta", "1a", 0.4237, 0.9566, 0.4119], ["Ta", "1a", 0.828, 0.6462, 0.7936], ["Ta", "1a", 0.8334, 0.1417, 0.7908], ["O", "1a", 0.1228, 0.579, 0.7598], ["O", "1a", 0.1276, 0.1781, 0.7781], ["O", "1a", 0.1179, 0.505, 0.434], ["O", "1a", 0.1239, 0.9272, 0.4443], ["O", "1a", 0.1348, 0.5978, 0.2007], ["O", "1a", 0.1625, 0.3143, 0.0606], ["O", "1a", 0.1655, 0.739, 0.0616], ["O", "1a", 0.2421, 0.0777, 0.1605], ["O", "1a", 0.2882, 0.8222, 0.6656], ["O", "1a", 0.303, 0.9275, 0.2993], ["O", "1a", 0.3086, 0.9812, 0.9652], ["O", "1a", 0.3179, 0.3677, 0.2978], ["O", "1a", 0.316, 0.4717, 0.9347], ["O", "1a", 0.333, 0.3243, 0.6473], ["O", "1a", 0.3575, 0.2192, 0.4375], ["O", "1a", 0.4568, 0.9779, 0.5372], ["O", "1a", 0.4601, 0.563, 0.5369], ["O", "1a", 0.4711, 0.6983, 0.3952], ["O", "1a", 0.4912, 0.3664, 0.156], ["O", "1a", 0.4913, 0.7872, 0.1577], ["O", "1a", 0.5472, 0.1005, 0.8026], ["O", "1a", 0.553, 0.7032, 0.8035], ["O", "1a", 0.6449, 0.0378, 0.0725], ["O", "1a", 0.6947, 0.0068, 0.4012], ["O", "1a", 0.6992, 0.4034, 0.4058], ["O", "1a", 0.7378, 0.5294, 0.0644], ["O", "1a", 0.7766, 0.5397, 0.6687], ["O", "1a", 0.7744, 0.1382, 0.6723], ["O", "1a", 0.798, 0.41, 0.8208], ["O", "1a", 0.8812, 0.7813, 0.5385], ["O", "1a", 0.8872, 0.8817, 0.764], ["O", "1a", 0.9038, 0.1604, 0.912], ["O", "1a", 0.9113, 0.8939, 0.197], ["O", "1a", 0.9153, 0.2987, 0.2016], ["O", "1a", 0.9311, 0.7474, 0.9066], ["O", "1a", 0.9693, 0.2572, 0.533]], "relaxed_in": "r²SCAN", "starting_structure": "a measured one from the Crystallography Open Database"}, "values": {"powder_d_pm_per_V": 1.48, "largest_d_with_pump_and_harmonic_polarised_alike_pm_per_V": 2.51, "light_polarised_for_that_d": "at θ = 54° from z and φ = 121° from x", "d_pm_per_V": {"d32": -1.42, "d12": 1.1, "d13": 0.9, "d11": -0.88, "d31": -0.59, "d33": -0.58, "d22": 0.17, "d16": -0.14, "d23": -0.09, "d14": -0.04}, "refractive_indices_for_light_polarised": {"at θ = 26° from z and φ = −175° from x": 2.312, "at θ = 86° from z and φ = −78° from x": 2.41, "at θ = 64° from z and φ = 14° from x": 2.421}, "miller_ratio_pm_per_V": 0.015}, "ground_state": {"method": "r²SCAN", "program": "dft", "energy_above_hull_meV_per_atom": 3, "magnetic_order": "none"}, "notes_on_the_results": {"notes": ["The remaining notes are on the crystal's structure and ground state.", "The ground state's band edges weren't searched for again with spin–orbit coupling, so its gap with that may be too wide.", "Without spin–orbit coupling, a wide gap in r²SCAN of an oxide of Bi is typically within about 10% of the measured edge of absorption."]}, "run_times": {"this_property": ["r²SCAN DFPT Raman tensors and χ⁽²⁾ with their ground state (56 atoms, 6 k-points, 40-point k-mesh for the density and further k-points of its own for the field's response): 27 min on 16 vCPUs (Intel Xeon)."]}}